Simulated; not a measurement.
{"formula": "MgCrVS4", "space_group": "Imma", "property": "magnetic ordering temperature, exchange couplings and magnons", "method": {"name": "r²SCAN fit to collinear orders' energies, with a classical Monte Carlo", "program": "The DFT code and UppASD 6.0.2", "known_error": "On insulators in our tests, it came within a quarter of the measured ordering temperature for 8 of 17, and was mostly too high."}, "notes": ["The couplings are from the energies of collinear orders, with the relaxed crystal held. 25 runs were made, in cells of up to 28 atoms. The k-meshes have 32 to 72 points. The order's distortion, which is averaged out of the structure, is left out of these runs too. It lowers the calculated order, so the model can understate that order's stability and its ordering temperature.", "The Curie–Weiss temperature is much rougher than an ordering temperature, and can have the wrong sign where couplings compete.", "For Cr, Mn, Fe and Ni, r²SCAN's couplings are about 1.2 to 2.2 times too strong (judging by Alaei et al., arXiv:2504.15764). Classical spins order too low, which partly hides that in the temperature.", "The remaining notes are on the crystal's structure and ground state.", "r²SCAN can choose the wrong magnetic order, or give one to a crystal that really has none."], "caution": "Some of these results are doubtful; see the notes after them.", "structure": {"cell": {"a": 7.116, "b": 7.211, "c": 10.395}, "sites": [["Mg", "4e", 0, 0.25, 0.6254], ["Cr", "4a", 0, 0, 0], ["V", "4c", 0.25, 0.25, 0.25], ["S", "8h", 0, 0.0186, 0.2335], ["S", "8i", 0.2272, 0.25, 0.0131]], "relaxed_in": "r²SCAN", "starting_structure": "a calculated one from the Alexandria database"}, "values": {"curie_temperature_K": null}, "ground_state": {"method": "r²SCAN", "program": "dft", "energy_above_hull_meV_per_atom": 31, "magnetic_order": "ferromagnetic"}, "notes_on_the_results": {"notes": ["The fit is too poor for any of the figures below to be given as a value. Such a misfit comes from couplings of more than two spins, from orbitals that are filled differently in different orders, or from longer couplings than could be fitted.", "They are fitted to E = −Σ J e·e over pairs of unit vectors, so a positive J favours parallel spins. There are 7 couplings, out to 6.3 Å, which take in those of longer bonds. Of the couplings, 4 are too small to tell from none, and taken as none. The fit misses the energies by 2.8 meV per spin, where those energies span 33 meV per spin. The spins are Cr 3.0 and V 2.0 μB, by the orders' net moments.", "The chief couplings in meV, each with the first atom's number of such neighbours: V–V +4.82 (2 at 3.56 Å); Cr–Cr +6.41 (2 at 3.61 Å); Cr–V +6.85 (4 at 3.63 Å).", "All of one atom's couplings add up to: Cr +40.2, V +37.0 meV.", "In the model this order is stable against every small turn, so no spiral, canting or other order lies lower.", "In a classical Monte Carlo (UppASD) it orders at 98 K, against 150 K in mean field. The Curie–Weiss temperature is +144 K for these classical spins.", "Magnons, by UppASD's linear spin-wave theory without anisotropy: their band is 47 meV wide, and the stiffness D of ħω = Dq² is 67 meV Å², the geometric mean of three principal values that run from 59 to 74. That is an exchange stiffness A of 1.0 pJ/m.", "With the same couplings, quantum spins that all had one S would have mean-field and Curie–Weiss temperatures (S + 1)/S times as large as these classical ones. But the model's moments differ in size, and if the real spins do too, no such factor holds.", "The remaining notes are on the crystal's structure and ground state.", "The crystal's relaxation began in space group Imm2 with 14 atoms in the primitive cell, and ended within 0.03 Å of the higher symmetry of space group Imma.", "A distortion to a lower symmetry strains the crystal by up to 0.5%, which is averaged out in the structure that is given.", "Calculated moments can open a gap as narrow as this crystal's in one that is really a metal, as r²SCAN's do in TaSe₂, though a real gap may also be wider."]}, "run_times": {"this_property": ["r²SCAN single point, 21 runs (spin-polarised): from 17 s to 59 s (both of those: 28 atoms, 32 k-points) on 16 vCPUs (AMD EPYC), summing to 10 min.", "r²SCAN single point, 4 runs (14 atoms, 72 k-points, spin-polarised): 45 to 66 s each on 4 vCPUs (AMD EPYC), summing to 3.6 min.", "UppASD, classical Heisenberg Monte Carlo temperature scan with the model's ground state and spin waves (8 spins and 24 couplings per cell, supercells of some thousands of spins): 32 s on 16 vCPUs (AMD EPYC).", "Together these used 3.2 vCPU-hours."]}}